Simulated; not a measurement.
{"formula": "PdTl2", "space_group": "I4/mcm", "property": "relaxed structure and formation energy", "method": {"name": "r²SCAN", "program": "dft", "known_error": "On alloys and other crystals with few anions or none in our tests, it missed measured formation enthalpies by 0.05 eV per atom and volumes by 1.5% on average. Its competing phases and elements may have used one too. Put on one zero, their energies agreed within 0.13 meV per atom in nine of ten, but about one magnetic run in fifty ended in another state."}, "notes": ["A learned potential took the relaxation's first steps, and DFT finished it. No distortion of lower symmetry was looked for, except any that an order of spins or orbitals brings, so the crystal may be unstable against one.", "The values with spin–orbit coupling rest on a further run, with no atom moved. All the others leave it out.", "The hull is built from a list of measured and predicted phases of these elements, in the same method. Most of those were relaxed by a learned potential and then loosely by DFT, which in a few left the potential's cell as it was.", "In our tests the cohesive energies of 22 transition metals missed by 0.4 eV per atom on average, and a compound carries its elements' errors in proportion.", "Without spin–orbit coupling, which lowers free atoms of Tl, Pb, Bi and Po, the cohesive energy is too high.", "The states at the Fermi level are averaged over about 0.1 eV.", "The formation energy is relative to fcc Pd (ferromagnetic in r²SCAN, unlike the real metal; the moments lower it by about 10 meV per atom) and hcp Tl."], "caution": "Some of these results are doubtful; see the notes after them.", "values": {"formation_energy_eV_per_atom": -0.165, "energy_above_hull_meV_per_atom": 5, "cohesive_energy_eV_per_atom": 2.92, "band_gap_eV": 0.0, "states_at_fermi_level_per_eV_per_atom": 0.4, "unenhanced_sommerfeld_coefficient_mJ_per_K2_per_mol_of_atoms": 0.95, "density_g_per_cm3": 12.65, "volume_Å3_per_atom": 22.54, "magnetic_order": "none", "formation_energy_with_spin_orbit_eV_per_atom": -0.168, "band_gap_with_spin_orbit_eV": 0.0, "states_at_fermi_level_with_spin_orbit_per_eV_per_atom": 0.42, "dimensions_of_bonding": 3, "is_polar": false, "nearest_neighbours_Å": {"Pd–Tl": 2.92}, "neighbours": {"Pd": "8 Tl at 2.92 Å and 2 Pd at 2.93 Å", "Tl": "4 Pd at 2.92 Å and 11 Tl at 3.21 to 3.71 Å"}, "lowest_mixture_of_other_formulas": [{"formula": "Pd3Tl7", "space_group": "Im-3m", "share_of_atoms": 0.833, "formation_energy_eV_per_atom": -0.155, "structure_is_by_analogy": true}, {"formula": "PdTl", "space_group": "P6/mmm", "share_of_atoms": 0.167, "formation_energy_eV_per_atom": -0.246, "structure_is_from": "our own calculations"}], "energy_above_that_mixture_meV_per_atom": 5}, "measured": ["Measured at an unlisted temperature: a = 6.712 Å and c = 5.748 Å (Havinga et al., Journal of the Less-Common Metals 27, 169, 1972; COD 1524515). The relaxed volume is 4.5% larger. In the measured cell, the relaxed fractional coordinates put every atom within 0.02 Å of its measured place.", "Measured: band gap 0 eV (C16, a metal, no gap).", "Measured: volume 21.58 Å³/atom (diffraction)."], "structure": {"cell": {"a": 6.791, "c": 5.865}, "sites": [["Pd", "4a", 0, 0, 0.25], ["Tl", "8h", 0.1671, 0.6671, 0]], "relaxed_in": "r²SCAN", "before_relaxation": {"source": "a measured one from the Crystallography Open Database", "space_group": "I4/mcm", "cell": {"a": 6.712, "c": 5.748}, "sites": [["Pd", "4a", 0, 0, 0.25], ["Tl", "8h", 0.1656, 0.6656, 0]]}}, "notes_on_the_results": {"notes": ["Learned potentials relaxed some other structures of this formula and put them higher, and DFT didn't calculate them, so one may still be lower. The nearest is in space group Fm-3m, and is estimated to lie about 45 meV per atom higher.", "The relaxed crystal is itself among the listed phases, one from the Materials Project, and the Materials Project or the COD lists a sample in its space group.", "No lower state came from starting with parallel or opposed spins."]}, "run_times": {"relaxation_and_ground_state": ["r²SCAN single point, 11 runs: from 4 s (6 atoms, 4×4×4 k-mesh, spin-polarised) to 35 s (12 atoms, 128 k-points, spin-polarised, light settings) on 4 vCPUs, summing to 2.6 min.", "r²SCAN relaxation, 2 runs (6 atoms): 16 s (7×7×7 k-mesh, 6 steps) and 33 s (9×9×9 k-mesh, 5 steps) on 4 vCPUs.", "r²SCAN single point with band energies (6 atoms, 7×7×7 k-mesh, bands at 150 k-points): 8 s on 4 vCPUs (AMD EPYC 9R45).", "r²SCAN single point with density of states (6 atoms, 5×5×5 k-mesh, 10×10×10 k-mesh for the density of states): 8 s on 4 vCPUs (Intel Xeon 6975P-C).", "r²SCAN+SOC single point with density of states (6 atoms, 5×5×5 k-mesh, 10×10×10 k-mesh for the density of states): 34 s on 4 vCPUs (Intel Xeon Platinum 8488C).", "Together these used 17 vCPU-minutes."]}}